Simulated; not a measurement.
{"formula": "La3Pt4Zn4", "space_group": "Immm", "property": "Raman spectrum", "method": {"name": "harmonic modes at Γ, from force constants by perturbation theory in r²SCAN", "program": "The DFT code, with our own scripts for the modes and their symmetries", "known_error": "In our tests on 8 metals, half of 23 measured Raman lines were met within 2.1%, but three were 13 to 15% off."}, "notes": ["The lines' areas aren't calculated.", "The k-points can move a metal's low modes far: in our tests a denser mesh raised one by half in one metal, and made a large imaginary one real in another.", "The values leave out spin–orbit coupling."], "caution": "Some of these results are doubtful; see the notes after them.", "structure": {"cell": {"a": 4.139, "b": 7.504, "c": 14.458}, "sites": [["La", "2a", 0, 0, 0], ["La", "4j", 0.5, 0, 0.3727], ["Pt", "4h", 0, 0.2034, 0.5], ["Pt", "4i", 0, 0, 0.2182], ["Zn", "8l", 0, 0.3078, 0.326]], "relaxed_in": "r²SCAN", "starting_structure": "a calculated one from the Materials Project"}, "values": {"lines_allowed_by_symmetry": 15, "strongest_line_cm-1": null, "strongest_line_percent_of_area": null, "strongest_line_efficiency_1e-9_per_cm_per_sr": null, "total_efficiency_1e-9_per_cm_per_sr": null, "lines": [{"frequency_cm-1": 55, "symmetry": "B3g", "kinetic_energy_and_motion": "Zn 36%, La 34%, Pt 30%"}, {"frequency_cm-1": 57, "symmetry": "B2g", "kinetic_energy_and_motion": "Pt 44%, Zn 30%, La 26%"}, {"frequency_cm-1": 62, "symmetry": "Ag", "kinetic_energy_and_motion": "Pt 87%"}, {"frequency_cm-1": 68, "symmetry": "B3g", "kinetic_energy_and_motion": "Pt 61%, La 24%, Zn 15%"}, {"frequency_cm-1": 69, "symmetry": "B1g", "kinetic_energy_and_motion": "Pt 100%"}, {"frequency_cm-1": 88, "symmetry": "Ag", "kinetic_energy_and_motion": "Pt 77%, Zn 21%"}, {"frequency_cm-1": 95, "symmetry": "B2g", "kinetic_energy_and_motion": "La 67%, Pt 33%"}, {"frequency_cm-1": 97, "symmetry": "B3g", "kinetic_energy_and_motion": "Pt 90%"}, {"frequency_cm-1": 112, "symmetry": "Ag", "kinetic_energy_and_motion": "Zn 43%, La 30%, Pt 27%"}, {"frequency_cm-1": 127, "symmetry": "B3g", "kinetic_energy_and_motion": "Zn 62%, La 29%"}, {"frequency_cm-1": 141, "symmetry": "Ag", "kinetic_energy_and_motion": "La 48%, Zn 44%"}, {"frequency_cm-1": 148, "symmetry": "B1g", "kinetic_energy_and_motion": "Zn 100%"}, {"frequency_cm-1": 174, "symmetry": "B2g", "kinetic_energy_and_motion": "Zn 70%, Pt 23%"}, {"frequency_cm-1": 178, "symmetry": "B3g", "kinetic_energy_and_motion": "Zn 87%"}, {"frequency_cm-1": 184, "symmetry": "Ag", "kinetic_energy_and_motion": "Zn 90%"}], "optical_modes_by_where_symmetry_allows_them": {"Raman": "5Ag + 2B1g + 3B2g + 5B3g", "infrared": "5B1u + 5B2u + 4B3u", "neither Raman nor infrared": "Au"}}, "ground_state": {"method": "r²SCAN", "program": "dft", "energy_above_hull_meV_per_atom": 0, "magnetic_order": "none"}, "notes_on_the_results": {"notes": ["In r²SCAN the crystal has no gap, so any laser would be in resonance.", "A separate calculation of its harmonic spectrum, by frozen waves, found no imaginary mode at its own wavevectors."]}, "run_times": {"this_property": ["r²SCAN DFPT Γ-point phonons with their ground state (11 atoms, 432 k-points): 41 min on 16 vCPUs (AMD EPYC)."]}}